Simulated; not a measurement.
{"formula": "La2Cu2Ga", "space_group": "Immm", "property": "relaxed structure and formation energy", "method": {"name": "r²SCAN", "program": "dft", "known_error": "On alloys and other crystals with few anions or none in our tests, it missed measured formation enthalpies by 0.05 eV per atom and volumes by 1.5% on average. Its competing phases and elements may have used any of our builds. Put on one zero, their energies agreed within 0.13 meV per atom in nine of ten, but about one magnetic run in fifty ended in another state."}, "notes": ["A learned potential took the relaxation's first steps, and DFT finished it. No distortion of lower symmetry was looked for, except any that an order of spins or orbitals brings, so the crystal may be unstable against one.", "The hull is built from a list of measured and predicted phases of these elements, in the same method. Most of those were relaxed by a learned potential and then loosely by DFT, which in a few left the potential's cell as it was.", "In our tests the cohesive energies of 22 transition metals missed by 0.4 eV per atom on average, and a compound carries its elements' errors in proportion.", "The states at the Fermi level are averaged over about 0.1 eV.", "The formation energy is relative to double hcp La, fcc Cu and α-Ga."], "caution": "Some of these results are doubtful; see the notes after them.", "structure": {"cell": {"a": 4.333, "b": 5.51, "c": 9.197}, "sites": [["La", "4i", 0, 0, 0.303], ["Cu", "4g", 0, 0.2586, 0], ["Ga", "2b", 0, 0.5, 0.5]], "relaxed_in": "r²SCAN", "before_relaxation": {"source": "a calculated one from the Alexandria database", "space_group": "Immm", "cell": {"a": 4.396, "b": 5.726, "c": 8.874}, "sites": [["La", "4i", 0, 0, 0.2967], ["Cu", "4g", 0, 0.2705, 0], ["Ga", "2b", 0, 0.5, 0.5]]}}, "values": {"formation_energy_eV_per_atom": -0.345, "energy_above_hull_meV_per_atom": 48, "cohesive_energy_eV_per_atom": 4.04, "band_gap_eV": 0.0, "states_at_fermi_level_per_eV_per_atom": 0.95, "unenhanced_sommerfeld_coefficient_mJ_per_K2_per_mol_of_atoms": 2.23, "density_g_per_cm3": 7.18, "volume_Å3_per_atom": 21.96, "magnetic_order": "none", "kind_of_order_is_decided_in_this_method": false, "list_of_orders": [{"order": "parallel spins", "energy_meV_per_magnetic_atom": -2.9}, {"order": "no moments", "energy_meV_per_magnetic_atom": 0}], "dimensions_of_bonding": 3, "is_polar": false, "nearest_neighbours_Å": {"Cu–Ga": 2.59, "La–Cu": 3.12}, "neighbours": {"La": "6 Cu (4 at 3.12 and 2 at 3.13 Å), 4 Ga (2 at 3.30 and 2 at 3.53 Å) and 5 La (1 at 3.62 and 4 at 3.64 Å)", "Cu": "2 Ga at 2.59 Å, 2 Cu at 2.66 and 2.85 Å and 6 La (4 at 3.12 and 2 at 3.13 Å)", "Ga": "4 Cu at 2.59 Å and 8 La (4 at 3.30 and 4 at 3.53 Å) [icosahedron]"}, "lowest_mixture_of_other_formulas": [{"formula": "LaCu2", "space_group": "P6/mmm", "share_of_atoms": 0.6, "formation_energy_eV_per_atom": -0.195, "structure_is_from": "the Materials Project"}, {"formula": "LaGa", "space_group": "Cmcm", "share_of_atoms": 0.4, "formation_energy_eV_per_atom": -0.69, "structure_is_from": "the Materials Project"}], "energy_above_that_mixture_meV_per_atom": 48}, "notes_on_the_results": {"notes": ["Learned potentials relaxed some other structures of this formula and put them higher, and DFT didn't calculate them, so one may still be lower.", "The magnetic order is undecided, since the lowest states are too close to rank with confidence. One of them has a net moment of 0.5 μB per formula unit, and the values are for another.", "This is the lowest state found from seven collinear starts. The list's distances and energies, per La, are from rougher runs with fewer k-points, on the structure relaxed from parallel spins. The differences below zero are too small for those runs to tell, and the lowest had no final run."]}, "run_times": {"relaxation_and_ground_state": ["The learned potential PET-MAD, first guess at the structure, which DFT may not use (5 atoms): 11 s on 4 vCPUs (AMD EPYC).", "r²SCAN single point, 13 runs: from 8 s (5 atoms, 384 k-points, light settings) to 28 s (10 atoms, 150 k-points, spin-polarised, light settings) on 4 vCPUs (AMD EPYC), summing to 3.7 min.", "r²SCAN single point, 4 runs (10 atoms, 192 k-points, spin-polarised, light settings): 12 to 36 s each on 16 vCPUs (AMD EPYC), summing to 75 s.", "r²SCAN relaxation, 2 runs (5 atoms, 432 k-points, spin-polarised, 8 steps): 17 to 18 s each on 16 vCPUs (AMD EPYC).", "r²SCAN single point with band energies (5 atoms, 480 k-points, bands at 313 k-points): 17 s on 4 vCPUs (AMD EPYC).", "Together these used 46 vCPU-minutes."]}}